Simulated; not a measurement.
{"formula": "Ba5Au2Zn", "space_group": "I4/mcm", "property": "plasma frequency and Fermi velocity", "method": {"name": "r²SCAN", "program": "The DFT code and BoltzTraP2 26.3.1", "known_error": "In our tests on 28 metals, its plasma frequencies missed the measured ones by 13% in the median and were mostly too high, most of all in the magnets Fe and FeSn, at 1.7 and 2.6 times the measured."}, "notes": ["BoltzTraP2 interpolated the bands from 625 irreducible k-points. The sums over the Fermi surface are at 300 K, without spin–orbit coupling. The plasma frequency is Drude's, unscreened. All electrons are taken to have one mean free path λ, which isn't calculated. Correlations that make electrons heavier are left out.", "These are the figures of the magnetic order that is given, and can change much with that order.", "The remaining notes are on the crystal's structure and ground state.", "r²SCAN can give a metal moments that are too large, or that the real one lacks, and can choose the wrong order."], "structure": {"cell": {"a": 8.862, "c": 16.21}, "sites": [["Ba", "4c", 0, 0, 0], ["Ba", "16l", 0.1688, 0.6688, 0.1389], ["Au", "8h", 0.3757, 0.8757, 0], ["Zn", "4a", 0, 0, 0.25]], "relaxed_in": "r²SCAN", "starting_structure": "a calculated one from the Alexandria database"}, "values": {"plasma_frequency_eV": 1.66, "rms_fermi_velocity_1e5_m_per_s": 2.29, "resistivity_times_mean_free_path_1e-16_ohm_m2": 44.7, "lowest_plasma_frequency_eV": 1.51, "highest_plasma_frequency_eV": 1.73, "resistivity_times_mean_free_path_along_best_axis_1e-16_ohm_m2": 42.1, "resistivity_times_mean_free_path_along_worst_axis_1e-16_ohm_m2": 51.2, "spin_polarisation_of_current_percent": -12}, "ground_state": {"method": "r²SCAN", "program": "dft", "energy_above_hull_meV_per_atom": 27, "magnetic_order": "ferromagnetic"}, "notes_on_the_results": {"notes": ["The plasma frequency is 1.73 eV in the ab plane and 1.51 along c, with a root mean square of 1.66.", "The resistivity times λ is 42.1 × 10⁻¹⁶ Ω m² in the ab plane and 51.2 along c, with a harmonic mean of 44.7.", "The mean plasma frequency is 1.10 eV for the majority spin and 1.24 eV for the minority spin, which add in squares. In these sums the two spins have 0.27 and 0.53 states per eV and atom, with root-mean-square velocities of 2.61 and 2.11 × 10⁵ m/s. With one relaxation time, the current's spin polarisation is 12%, in favour of the minority spin."]}, "run_times": {"this_property": ["r²SCAN single point with band energies, 9 runs (16 atoms, 128 k-points, spin-polarised): from 29 s (bands at 20 k-points) to 5.0 min (bands at 320 k-points) on 16 vCPUs, summing to 18 min.", "BoltzTraP2, band interpolation and Boltzmann transport, 5 runs (16 atoms): from 4 s (21 bands, 20 irreducible k-points) to 9 s (22 bands, 625 irreducible k-points) on 4 vCPUs (Intel Xeon), summing to 29 s.", "Together these used 4.9 vCPU-hours."]}}